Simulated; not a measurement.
{"formula": "V4O7", "space_group": "P-1", "property": "a calculation that gave no result", "of": "relaxed structure and ground state", "method": {"name": "r²SCAN", "program": "ABINIT 10.8.3", "in_general": "The crystal is relaxed with density functional theory in ABINIT, a plane-wave PAW code, using r²SCAN, a meta-GGA functional, with spin. DFT starts from a learned potential's guess (PET-MAD or PET-OMat) where that lies near the starting structure, and from the starting structure too where the guess goes far. A few collinear magnetic orders are tried wherever a moment survives, and the relaxation keeps the starting symmetry unless such an order lowers it. All this is at 0 K, for perfectly ordered crystals, without zero-point energy, spin–orbit coupling, a Hubbard U or long-range dispersion forces. ABINIT's PAW files are the JTH set, which was made with PBE."}, "notes": ["Its times may leave out other runs that it had begun."], "structure": {"relaxed_in": null, "starting_structure": "a measured one from the Crystallography Open Database", "before_relaxation": {"space_group": "P-1", "cell": {"a": 5.514, "b": 6.797, "c": 7.004, "alpha": 63.97, "beta": 70.7, "gamma": 75.46}, "sites": [["V", "2i", 0.1816, 0.0997, 0.2593], ["V", "2i", 0.1856, 0.104, 0.7573], ["V", "2i", 0.2655, 0.6385, 0.5852], ["V", "2i", 0.296, 0.6242, 0.0789], ["O", "2i", 0.0247, 0.1714, 0.0194], ["O", "2i", 0.092, 0.4056, 0.254], ["O", "2i", 0.1695, 0.7746, 0.2974], ["O", "2i", 0.2045, 0.95, 0.5675], ["O", "2i", 0.3571, 0.328, 0.5918], ["O", "2i", 0.3945, 0.5276, 0.8405], ["O", "2i", 0.4582, 0.8896, 0.8714]]}}, "notes_on_the_results": {"notes": ["It was stopped before it finished."]}, "run_times": {"this_calculation": ["The learned potential PET-OMat, first guess at the structure, which DFT may not use (22 atoms): 8 s on 4 vCPUs (Intel Xeon).", "ABINIT, r²SCAN single point (22 atoms, 36 k-points, spin-polarised, light settings): 22 min on 16 vCPUs (Intel Xeon).", "The learned potential PET-OMat, finite-difference Hessian to precondition DFT's relaxation (22 atoms): 13 s on 4 vCPUs (Intel Xeon).", "ABINIT, r²SCAN relaxation, unfinished (22 atoms, 96 k-points, spin-polarised): 8.0 h on 16 vCPUs (Intel Xeon).", "Together these used 134 vCPU-hours."]}}